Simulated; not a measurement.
{"formula": "K2La2PaS6", "space_group": "C2/m", "property": "band gap", "method": {"name": "HSE06, without phonons or spin–orbit coupling", "program": "dft", "known_error": "We have no test on such magnets, and in our tests on four magnetic dioxides of actinides HSE06 missed the measured gap by 0.3 eV on average."}, "notes": ["Spin–orbit coupling, which is left out, splits a partly filled f shell, and may change this gap markedly.", "Coordinates of k are in the reciprocal axes of the conventional cell.", "The remaining notes are on the crystal's structure and ground state.", "Few compounds of Pa have been made, so a missing competing phase is likelier than usual.", "A partly filled 5f shell has several states in r²SCAN, and a calculation can end in one that is up to 0.1 eV per atom above the lowest, with another gap and another ranking of the magnetic orders.", "r²SCAN puts the filled 5f levels of protactinium too high and the empty ones too low, so the real gap may be much wider than r²SCAN's.", "r²SCAN+rVV10 can choose the wrong magnetic order, or give one to a crystal that really has none."], "caution": "The crystal's structure or ground state is in some doubt; see the notes after the results.", "structure": {"cell": {"a": 7.325, "b": 12.548, "c": 7.701, "beta": 108.51}, "sites": [["K", "4g", 0, 0.1698, 0], ["La", "4h", 0, 0.3349, 0.5], ["Pa", "2c", 0, 0, 0.5], ["S", "4i", 0.2446, 0, 0.2961], ["S", "8j", 0.2257, 0.1611, 0.7029]], "relaxed_in": "r²SCAN+rVV10", "starting_structure": "a calculated one from the Alexandria database"}, "values": {"band_gap_eV": 2.02, "gap_type": "direct", "valence_top_at": "zone-boundary point k = (0, 1, 0)", "conduction_bottom_at": "zone-boundary point k = (0, 1, 0)", "least_direct_gap_eV": 2.02, "band_gap_with_spin_orbit_eV": null}, "ground_state": {"method": "r²SCAN+rVV10", "program": "dft", "energy_above_hull_meV_per_atom": 57, "band_gap_eV": 0.75, "band_gap_with_spin_orbit_eV": 0.63, "magnetic_order": "ferromagnetic", "kind_of_order_is_decided_in_this_method": false}, "notes_on_the_results": {"notes": ["Both edges belong to the majority spin.", "The valence bands are as high at Γ, to within 0.01 eV.", "HSE06 with spin–orbit coupling isn't set up here for magnets. The change that the coupling makes in r²SCAN+rVV10 would leave a gap of 1.89 eV, but what it does to this partly filled shell there needn't hold in HSE06.", "The remaining notes are on the crystal's structure and ground state.", "The ground state's moments on protactinium are the spins alone, without the orbital moments that spin–orbit coupling brings. The real moments on protactinium, and their order, may be quite different, or they may vanish.", "The magnetic order is undecided, since the lowest states are too close to rank with confidence."]}, "run_times": {"this_property": ["HSE06 single point with band energies, 2 runs (11 atoms, 3×3×3 k-mesh, bands at 7 k-points, spin-polarised): 2.1 to 6.2 min each on 16 vCPUs.", "PBEsol+U single point, 2 runs (11 atoms, 8 k-points, spin-polarised): 15 s to 4.2 min each on 4 vCPUs (Intel Xeon).", "PBEsol+U search for the lowest filling of the orbitals (11 atoms, 8 k-points, spin-polarised, light settings): 27 s on 4 vCPUs (Intel Xeon).", "Together these used 2.6 vCPU-hours."]}}